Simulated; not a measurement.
{"step": "Nb(N(CH3)2)5* → Nb(N(CH3)2)4* + N(CH3)2*", "face": "NbSi₂(10-12)", "about": "Part of a network of reactions for the thermal atomic layer deposition of NbSi2 on itself. The slab was cut from the crystal at rev-vdW-DF2's lattice (a = 4.810, c = 6.607 Å), and is 7.6 Å thick, with its lowest 52% of atoms held and Si outermost. In rev-vdW-DF2 it had the lowest surface energy, by only 1 to 3%, of 24 endings of 6 low-index faces that aren't polar, each in its smallest cell, at chemical potentials midway between those of the film's equilibria with its two neighbouring solids. In rev-vdW-DF2's tests of this slab with Cl, CO and an adatom, a finer k-mesh than the energies' moved an energy of adsorption by up to 0.006 eV (0.5%), a wider cell (where the site was the same) by 0.01 eV (1.0%), and more held layers by 0.03 eV (2.5%), where the percentages are of those energies' mean size.", "method": "Plane-wave PAW DFT in our DFT code. rev-vdW-DF2 made the structures and vibrations, from starts that learned potentials proposed, and r²SCAN+rVV10, optB88-vdW and RPBE are single points on those structures. optB88-vdW is close kin to rev-vdW-DF2, so their agreement shows little, and RPBE has no dispersion, so it binds large fragments too weakly. A star marks what is adsorbed. Each fragment is alone in its cell on a clean face, where a film that grows is crowded and rough. Energies are electronic, with no zero-point energy unless they say so. The slab is Nb36Si80, with its lowest 60 atoms held, in a cell of 2.05 nm² by 30 Å, with a dipole correction. Its k-mesh is 2×2 shifted for structures and 2×2 shifted for energies, which are extrapolated from a Gaussian smearing of 0.2 eV. Each energy had a search for lower electronic states. rev-vdW-DF2's also tested for a magnet, and the other methods have spin only where it found one. Wavenumbers are with the slab held still, so by the reduced mass the stretch of a bond to one of its atoms is too low, by up to about half where that atom is much the lighter. Reactants and products are each at their lowest found, and apart, from runs that aren't among those timed here. For a metal complex that any cycle doses, a whole silane, H2, O2, O3 and N2O, that is only among the forms in which it lands from the gas. Free molecules and solids were relaxed in rev-vdW-DF2 too, in cells and meshes of their own, and each method has one cutoff for them and the slab. Atoms count as bonded within 1.22 times the sum of their covalent radii plus 0.1 Å, and hollows of different stacking aren't told apart.", "search": "The learned potential PET-MAD began 18 scans and 40 guesses with the bonds half made, and refined the lowest, which it also tried at 24 other places. Another learned potential climbed from 32 copies of the lowest tops. DFT tried 3 of the lowest paths, and a lower one may exist. Moves between sites and conformers are taken to be faster than the step. One calculator jumped between all these structures, which is the likely cause of any warning on its trajectory's energy.", "known_errors": ["Against 15 barriers of small molecules on Ru, Rh, Ir and NiAl, derived from measurements (three are those of functionals that match molecular beams, one of them RPBE), the mean absolute error was 0.41 eV (46% of the mean size) in rev-vdW-DF2, 0.50 (55%) in r²SCAN+rVV10, 0.35 (39%) in optB88-vdW and 0.16 (18%) in RPBE. On average rev-vdW-DF2 put the 7 from the gas 0.56 eV (77%) too low, the 5 splittings on the surface 0.29 eV (31%) too low and the 3 recombinations 0.28 eV (22%) too high. In rev-vdW-DF2, 29 differences between them of over 0.2 eV (0.87 on average) were 58% off, and 86% had the right sign. So rev-vdW-DF2 missed our pass mark (0.2 eV and 25%, with differences under 50% off and 85% right in sign). RPBE met it. Trends between faces are barely tested. No measured case had a halogen, a precursor or a large ligand, or was on Mo or a silicide.", "In all 26 whole reactions that were checked against tabulated enthalpies (of metal halides, carbonyls and RuO₄), all four methods put the way from the gaseous precursor to the film too far uphill, by a mean 1.6 to 1.9 eV a molecule (47% to 57% of the mean size). Their spread doesn't show this error, and how it's shared among the steps is unknown.", "A random 162 steps were searched again on PET-MAD alone, about three times as hard and from another seed. In rev-vdW-DF2 its top was over 0.1 eV lower (about 14% of a typical barrier) in 24, and that much higher in 11. Only 10 of the lower ones were converged saddles that lead to the products, and those were at most 0.5 eV lower.", "As a test of the program alone, VASP made r²SCAN+rVV10 single points on the same structures for 1099 steps of smaller fragments without spin. Its barriers differed from our DFT code's by a mean 0.004 eV (0.6% of their mean size), and by at most 0.03."], "outcome": "The top is a saddle that was converged on DFT's forces, with a negative curvature along its mode. DFT relaxations from its two sides gave the structures before and after it. Those could stop at 0.05 eV/Å, so either may be a shelf and no true minimum.", "top_above_the_reactants_eV": {"rev-vdW-DF2": 0.25, "r²SCAN+rVV10": 0.14, "optB88-vdW": 0.28, "RPBE": 0.85, "range": "0.71 eV, 187% of their mean size (0.14 eV without RPBE)"}, "top_above_the_free_molecule_eV": {"rev-vdW-DF2": -0.71, "r²SCAN+rVV10": -0.86, "optB88-vdW": -0.89, "RPBE": 1.48, "range": "2.37 eV, 241% of their mean size (0.18 eV without RPBE)", "signs": "differ, but only by RPBE's"}, "reaction_energy_eV": {"rev-vdW-DF2": -2.44, "r²SCAN+rVV10": -2.75, "optB88-vdW": -2.23, "RPBE": -1.41, "range": "1.34 eV, 61% of their mean size (0.52 eV without RPBE)", "signs": "agree"}, "rates": {"about": "By transition-state theory, at kT/h over the highest in free energy of the top and the two sides, with no tunnelling, diffusion or count of equivalent paths. Where two fragments meet, a constant is per site, and is to be multiplied by both coverages. The adsorbate's atoms vibrate harmonically on a rigid slab, with imaginary modes and those under 50 cm⁻¹ raised to that, which understates the entropy of what is loosely bound.", "°C": [200, 300, 400], "forward": {"rev-vdW-DF2_zero_point_change_to_the_top_eV": 0.1, "rev-vdW-DF2_prefactor_over_the_top_at_300_°C_per_s": "3.8e+10", "log10_rate_constant_per_s": {"rev-vdW-DF2": [6.9, 7.5, 7.9], "r²SCAN+rVV10": [8.2, 8.5, 8.8], "optB88-vdW": [6.6, 7.2, 7.7], "RPBE": [0.6, 2.3, 3.4], "range": [7.6, 6.2, 5.4], "range_without_RPBE": [1.6, 1.3, 1.1]}}, "backward": {"rev-vdW-DF2_zero_point_change_to_the_top_eV": -0.05, "rev-vdW-DF2_prefactor_over_the_top_at_300_°C_per_s": "1.2e+14", "log10_rate_constant_per_s": {"rev-vdW-DF2": [-14.1, -9.1, -5.6], "r²SCAN+rVV10": [-16.2, -10.9, -7.1], "optB88-vdW": [-12.1, -7.5, -4.3], "RPBE": [-9.5, -5.3, -2.4], "range": [6.7, 5.6, 4.7], "range_without_RPBE": [4.1, 3.4, 2.8]}}, "from_the_gas": {"about": "Of an ideal gas that is trapped at every collision, and then either leaves or takes this step, on 15 sites a nm².", "collisions_per_site_and_s_at_10_Pa": [4600.0, 4100.0, 3800.0], "log10_chance_per_collision": {"rev-vdW-DF2": [-1.9, -2.9, -3.6], "r²SCAN+rVV10": [-0.5, -1.6, -2.5], "optB88-vdW": [-0.3, -1.3, -2.3], "RPBE": [-25.2, -22.2, -20.0], "range": [24.9, 20.9, 17.7], "range_without_RPBE": [1.6, 1.6, 1.3]}}}, "in_rev-vdW-DF2": {"apart": {"Nb(N(CH3)2)5*": "no bond to the slab", "Nb(N(CH3)2)4*": "Nb to 1 Nb and 2 Si; N to 1 Si (×2)", "N(CH3)2*": "N to 1 Nb and 1 Si"}, "along_the_path": {"before": {"eV_against_the_top_on_the_structures_mesh": -0.1, "parting_Nb1–N33_Å": 2.5, "bonded": "N to 1 Si"}, "top": {"eV_against_the_top_on_the_structures_mesh": 0.0, "parting_Nb1–N33_Å": 3.09, "bonded": "N to 1 Si"}, "after": {"eV_against_the_top_on_the_structures_mesh": -1.09, "parting_Nb1–N33_Å": 5.58, "bonded": "Nb to 1 Si; N to 1 Si"}}, "at_the_top": {"bonds_to_the_slab_Å": {"N33–Si(s)": [1.87]}, "own_bonds_Å": {"Nb1–N6": 2.04, "C2–N6": 1.45, "N6–C7": 1.46, "Nb1–N15": 2.01, "C11–N15": 1.46, "N15–C16": 1.46, "Nb1–N24": 2.05, "C20–N24": 1.46, "N24–C25": 1.46, "C29–N33": 1.48, "N33–C34": 1.48, "Nb1–N42": 1.99, "C38–N42": 1.46, "N42–C43": 1.46}, "bader_charge_e": -0.17, "bader_charges_e": {"Nb1": 2.22, "C2": 0.32, "N6": -1.11, "C7": 0.32, "C11": 0.34, "N15": -1.08, "C16": 0.33, "C20": 0.3, "N24": -1.09, "C25": 0.32, "C29": 0.28, "N33": -1.34, "C34": 0.29, "C38": 0.34, "N42": -1.08, "C43": 0.32}, "work_function_eV": {"clean": 4.98, "with_it": 3.62}, "largest_move_of_a_slab_atom_Å": 0.23, "wavenumbers_cm-1": "36i 31 38 47 54 61 77 89 101 111 118 121 139 147 160 171 184 190 205 210 223 236 242 245 248 253 260 264 265 270 290 300 302 314 330 339 346 355 365 385 392 407 415 484 532 537 543 545 878 925 932 938 952 1008 1012 1017 1023 1029 1038 1044 1055 1060 1064 1092 1098 1099 1102 1108 1113 1114 1117 1122 1123 1195 1206 1213 1218 1221 1368 1368 1373 1376 1378 1393 1395 1398 1399 1403 1406 1408 1414 1416 1418 1421 1423 1427 1430 1432 1433 1436 1440 1441 1445 1447 1450 1450 1456 1457 2825 2848 2854 2863 2868 2869 2879 2881 2883 2886 2887 2905 2908 2908 2915 2920 2923 2925 2931 2972 3017 3019 3024 3029 3032 3048 3050 3051 3067 3071", "structure_Å": "Nb1 0.00 0.00 3.15; C2 2.96 0.68 2.20; H3 2.67 0.09 1.33; H4 3.87 0.23 2.66; H5 3.26 1.68 1.84; N6 1.88 0.79 3.16; C7 2.30 1.66 4.25; H8 1.51 1.77 5.01; H9 3.20 1.26 4.75; H10 2.56 2.66 3.87; C11 -0.83 -1.20 5.89; H12 -0.81 -2.27 6.19; H13 -0.68 -0.61 6.81; H14 -1.82 -0.97 5.48; N15 0.23 -0.91 4.92; C16 1.52 -1.21 5.55; H17 2.35 -0.95 4.89; H18 1.63 -0.65 6.50; H19 1.58 -2.28 5.80; C20 -3.06 -0.01 2.56; H21 -3.51 -0.47 1.67; H22 -2.79 1.02 2.31; H23 -3.84 0.00 3.35; N24 -1.90 -0.77 3.01; C25 -2.34 -2.13 3.28; H26 -1.56 -2.73 3.76; H27 -3.23 -2.12 3.94; H28 -2.64 -2.64 2.35; C29 2.60 -2.56 2.30; H30 3.38 -1.87 1.96; H31 2.97 -3.59 2.12; H32 2.45 -2.44 3.38; N33 1.32 -2.32 1.60; C34 0.39 -3.40 2.01; H35 0.29 -3.39 3.11; H36 0.78 -4.40 1.72; H37 -0.59 -3.26 1.55; C38 -1.81 2.03 4.58; H39 -1.41 2.62 5.42; H40 -2.63 2.62 4.12; H41 -2.22 1.10 4.97; N42 -0.75 1.78 3.60; C43 -0.28 3.04 3.03; H44 -0.01 3.76 3.83; H45 -1.09 3.50 2.43; H46 0.57 2.89 2.36; Si(s) 1.62 -2.27 -0.25"}}, "notes": ["Nb(N(CH3)2)5* is taken as it lands from the gas, with no full bond from its Nb to the slab. A form with one may be much lower, and may be the one in which it lands on another face.", "Whatever has over nine atoms other than H is in a wider cell than the rest. Each energy is taken against its own cell's clean slab.", "In RPBE the reactant lies above the free molecule at this structure, so that method's rates here mean little."], "run_times": ["a search for a fragment's poses with the learned potential PET-MAD (162 atoms): 1,676 s on 16 vCPUs (AMD EPYC).", "a search for a step's saddles with the learned potential PET-MAD (162 atoms): 2,410 s on 16 vCPUs (AMD EPYC).", "rev-vdW-DF2 search for a saddle and its ends in our DFT code, with the learned potential PET-MAD choosing the steps (162 atoms): 4,856 s on 16 vCPUs (Intel Xeon).", "rev-vdW-DF2 relaxation of a slab in our DFT code (116 atoms): 73 s on 16 vCPUs (AMD EPYC).", "rev-vdW-DF2 single point on a slab in our DFT code, with a search for lower electronic states, 3 runs (116 to 162 atoms): 61 to 348 s each on 16 vCPUs (AMD EPYC, Intel Xeon).", "r²SCAN+rVV10 single point on a slab in our DFT code, with a search for lower electronic states, 2 runs (116 to 162 atoms): 192 to 402 s each on 16 vCPUs (AMD EPYC, Intel Xeon).", "optB88-vdW single point on a slab in our DFT code, with a search for lower electronic states, 2 runs (116 to 162 atoms): 49 to 329 s each on 16 vCPUs (AMD EPYC, Intel Xeon).", "RPBE single point on a slab in our DFT code, with a search for lower electronic states, 2 runs (116 to 162 atoms): 49 to 61 s each on 16 vCPUs (AMD EPYC, Intel Xeon).", "searches for saddles and their ends with a learned potential, and not DFT (162 atoms): 12 s on one shared H100.", "rev-vdW-DF2 force constants of an adsorbate by finite differences in our DFT code, 8 runs (162 atoms): 1,187 to 3,576 s each on 16 vCPUs (AMD EPYC, Intel Xeon)."]}